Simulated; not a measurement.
{"formula": "NiPd3", "space_group": "P6_3/mmc", "property": "Bader charges", "method": {"name": "r²SCAN, with Bader's analysis of the density", "program": "our DFT code", "known_error": "In our tests on over 100 crystals, our DFT code's and VASP's mean charges of an element differed by 0.01 e in the median, and by about 0.3 e at most, in perchlorates, where our DFT code's match a calculation with all the electrons."}, "notes": ["A Bader charge is not an oxidation state: in a salt it's usually smaller, and in an alloy it also counts how the atoms share the space.", "Our own script averages the atoms' charges, and gives any maximum of the density on a bond between two like atoms of a non-metal or metalloid to those atoms.", "Electrons between the atoms, as in an electride, count as an atom's unless the density has a maximum there.", "The remaining notes are on the crystal's structure and ground state.", "r²SCAN can give a metal moments that are too large, or that the real one lacks, and can choose the wrong order."], "caution": "The crystal's structure or ground state is in some doubt; see the notes after the results.", "structure": {"cell": {"a": 5.449, "c": 4.414}, "sites": [["Ni", "2c", "1/3", "2/3", 0.25], ["Pd", "6h", 0.8306, 0.6612, 0.25]], "relaxed_in": "r²SCAN", "starting_structure": "a calculated one from the Open Quantum Materials Database"}, "values": {"mean_charges_e": {"Ni": 0.42, "Pd": -0.14}, "mean_basin_volumes_Å3": {"Ni": 11.1, "Pd": 15.2}}, "ground_state": {"method": "r²SCAN", "program": "our DFT code", "energy_above_hull_meV_per_atom": 58, "magnetic_order": "ferromagnetic"}, "notes_on_the_results": {"notes": ["The remaining notes are on the crystal's structure and ground state.", "The crystal lies 58 meV per atom above another structure of this formula, one built by analogy with a form of NiPdPt₂, in space group P4/mmm.", "A distortion to a lower symmetry shifts atoms by up to 0.05 Å, which is averaged out in the structure that is given."]}, "run_times": {"this_property": ["Our DFT code, r²SCAN single point with Bader charges (16 atoms, 486 k-points, spin-polarised): 2.1 min on 16 vCPUs (Intel Xeon)."]}}